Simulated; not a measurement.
{"formula": "Ca3Lu4O9", "space_group": "R3", "property": "relaxed structure and formation energy", "method": {"name": "r²SCAN", "program": "dft", "known_error": "On oxides and halides in our tests, it missed measured formation enthalpies by 0.07 eV per atom and volumes by 1% on average. Its competing phases and elements may have used one too. Put on one zero, their energies agreed within 0.13 meV per atom in nine of ten, but about one magnetic run in fifty ended in another state."}, "notes": ["A learned potential took the relaxation's first steps, and DFT finished it. No distortion of lower symmetry was looked for, except any that an order of spins or orbitals brings, so the crystal may be unstable against one.", "The hull is built from a list of measured and predicted phases of these elements, in the same method. Most of those were relaxed by a learned potential and then loosely by DFT, which in a few left the potential's cell as it was.", "A label such as Ca1 counts that element's sites, in the structure's order.", "The formation energy is relative to fcc Ca, hcp Lu (ferromagnetic in r²SCAN, unlike the real metal; the moments lower that metal by about 25 meV per Lu atom) and O₂ molecules.", "Our list of phases has no other structure of this formula, so none was compared.", "The gap in r²SCAN is typically 20 to 30% too narrow, by our tests."], "values": {"formation_energy_eV_per_atom": -3.523, "energy_above_hull_meV_per_atom": 96, "cohesive_energy_eV_per_atom": 6.59, "band_gap_eV": 4.15, "gap_is_direct": true, "least_direct_gap_eV": 4.15, "density_g_per_cm3": 6.96, "volume_Å3_per_atom": 14.38, "magnetic_order": "none", "dimensions_of_bonding": 3, "is_polar": true, "nearest_neighbours_Å": {"Lu–O": 2.15, "Ca–O": 2.29}, "neighbours": {"Ca1 and Ca3": "6 O (3 at 2.29 to 2.30 and 3 at 2.68 to 2.71 Å)", "Ca2": "6 O (3 at 2.32 and 3 at 2.57 Å) [CaO₆ octahedron, uneven bonds, angles 71 to 111°]", "Lu1": "6 O (3 at 2.17 and 3 at 2.32 Å) [LuO₆ trigonal prism]", "Lu2 and Lu4": "6 O at 2.17 to 2.25 Å [LuO₆ octahedron, angles 81 to 100°]", "Lu3": "6 O (3 at 2.15 and 3 at 2.42 Å) [LuO₆ octahedron, uneven bonds, angles 76 to 101°]", "O1": "3 Lu (1 at 2.15, 1 at 2.25 and 1 at 2.32 Å) and 1 Ca at 2.30 Å", "O2": "3 Lu (1 at 2.17, 1 at 2.22 and 1 at 2.42 Å) and 2 Ca at 2.32 and 2.71 Å", "O3": "2 Lu at 2.17 Å and 3 Ca (1 at 2.29, 1 at 2.57 and 1 at 2.68 Å)"}, "shortest_distances_of_other_pairs_Å": {"Lu–Lu": 3.07, "Ca–Lu": 3.18, "Ca–Ca": 3.54}, "lowest_mixture_of_other_formulas": [{"formula": "Lu2O3", "space_group": "Ia-3", "share_of_atoms": 0.625, "formation_energy_eV_per_atom": -3.86, "structure_is_from": "the Materials Project"}, {"formula": "CaO", "space_group": "Fm-3m", "share_of_atoms": 0.375, "formation_energy_eV_per_atom": -3.219, "structure_is_from": "the Materials Project"}], "energy_above_that_mixture_meV_per_atom": 96}, "structure": {"cell": {"a": 5.705, "c": 24.493}, "sites": [["Ca", "3a", 0, 0, 0], ["Ca", "3a", 0, 0, 0.1749], ["Ca", "3a", 0, 0, 0.5614], ["Lu", "3a", 0, 0, 0.3054], ["Lu", "3a", 0, 0, 0.4308], ["Lu", "3a", 0, 0, 0.7431], ["Lu", "3a", 0, 0, 0.8702], ["O", "9b", 0.0246, 0.7167, 0.3701], ["O", "9b", 0.0585, 0.3444, 0.4793], ["O", "9b", 0.0575, 0.7159, 0.919]], "relaxed_in": "r²SCAN", "before_relaxation": {"source": "a guess, made by putting other elements into another crystal's structure, and relaxing or resizing it with learned potentials", "space_group": "R3", "cell": {"a": 5.697, "c": 24.409}, "sites": [["Ca", "3a", 0, 0, 0], ["Ca", "3a", 0, 0, 0.1757], ["Ca", "3a", 0, 0, 0.5638], ["Lu", "3a", 0, 0, 0.3066], ["Lu", "3a", 0, 0, 0.4319], ["Lu", "3a", 0, 0, 0.7442], ["Lu", "3a", 0, 0, 0.8706], ["O", "9b", 0.0247, 0.7169, 0.3711], ["O", "9b", 0.0584, 0.3442, 0.4803], ["O", "9b", 0.0588, 0.7187, 0.9202]]}}, "notes_on_the_results": {"notes": ["Through its 6 O, Ca1 shares a face with 1 Lu, edges with 3 Lu, and corners with 6 Ca (Ca–O–Ca 114 to 151°) and 6 Lu. Through their 6 O, Ca2 and Ca3 each share a face with 1 Lu, edges with 3 Ca and 3 Lu, and corners with 3 Ca (Ca–O–Ca 114 to 151°) and 6 Lu. Through its 6 O, each Lu shares faces with 0 to 1 Ca and 1 Lu, edges with 0 to 6 Ca and 0 to 3 Lu, and corners with 0 to 9 Ca and 3 to 6 Lu (Lu–O–Lu 138 to 145°).", "The relaxed crystal is itself among the listed phases, one built by analogy with a form of Ba₃Lu₄O₉.", "No moments survive from a start with parallel spins.", "The band gap is direct, at Γ."]}, "run_times": {"relaxation_and_ground_state": ["The learned potential PET-MAD, first guess at the structure, which DFT may not use (16 atoms): 12 s on 4 vCPUs (Intel Xeon).", "r²SCAN single point, 2 runs (16 atoms): 20 s (49 k-points, spin-polarised) and 31 s (196 k-points) on 4 vCPUs (AMD EPYC).", "r²SCAN relaxation (16 atoms, 49 k-points, 5 steps): 9 s on 16 vCPUs (AMD EPYC).", "r²SCAN single point with band energies, 2 runs (16 atoms, 49 k-points): 10 s (bands at 3 k-points) and 30 s (bands at 46 k-points) on 4 vCPUs (AMD EPYC).", "Together these used 9.3 vCPU-minutes."]}}